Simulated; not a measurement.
{"formula": "Y2Cu16Zn", "space_group": "R3m", "property": "relaxed structure and formation energy", "method": {"name": "r²SCAN", "program": "dft", "known_error": "On alloys and other crystals with few anions or none in our tests, it missed measured formation enthalpies by 0.05 eV per atom and volumes by 1.5% on average. Its competing phases and elements may have used any of our builds. Put on one zero, their energies agreed within 0.13 meV per atom in nine of ten, but about one magnetic run in fifty ended in another state."}, "notes": ["A learned potential took the relaxation's first steps, and DFT finished it. No distortion of lower symmetry was looked for, except any that an order of spins or orbitals brings, so the crystal may be unstable against one.", "The hull is built from a list of measured and predicted phases of these elements, in the same method. Most of those were relaxed by a learned potential and then loosely by DFT, which in a few left the potential's cell as it was.", "In our tests the cohesive energies of 22 transition metals missed by 0.4 eV per atom on average, and a compound carries its elements' errors in proportion.", "The states at the Fermi level are averaged over about 0.1 eV.", "A label such as Y1 counts that element's sites, in the structure's order.", "The formation energy is relative to hcp Y (ferromagnetic in r²SCAN, unlike the real metal; the moments lower that metal by about 40 meV per Y atom), fcc Cu and hcp Zn.", "Our list of phases has no other structure of this formula, so none was compared."], "structure": {"cell": {"a": 8.467, "c": 12.41}, "sites": [["Y", "3a", 0, 0, 0], ["Y", "3a", 0, 0, 0.311], ["Cu", "3a", 0, 0, 0.5535], ["Cu", "9b", 0.1663, 0.8337, 0.4852], ["Cu", "9b", 0.1673, 0.8327, 0.1398], ["Cu", "9b", 0.1669, 0.8331, 0.8315], ["Cu", "18c", 0, 0.2959, 0.6515], ["Zn", "3a", 0, 0, 0.7502]], "relaxed_in": "r²SCAN", "before_relaxation": {"source": "a calculated one from the Alexandria database", "space_group": "R3m", "cell": {"a": 8.569, "c": 12.557}, "sites": [["Y", "3a", 0, 0, 0], ["Y", "3a", 0, 0, 0.3117], ["Cu", "3a", 0, 0, 0.5531], ["Cu", "9b", 0.1663, 0.8337, 0.4855], ["Cu", "9b", 0.1668, 0.8332, 0.1397], ["Cu", "9b", 0.1677, 0.8323, 0.832], ["Cu", "18c", 0.0001, 0.2974, 0.6518], ["Zn", "3a", 0, 0, 0.7508]]}}, "values": {"formation_energy_eV_per_atom": -0.128, "energy_above_hull_meV_per_atom": 10, "cohesive_energy_eV_per_atom": 3.92, "band_gap_eV": 0.0, "states_at_fermi_level_per_eV_per_atom": 0.44, "unenhanced_sommerfeld_coefficient_mJ_per_K2_per_mol_of_atoms": 1.04, "density_g_per_cm3": 8.15, "volume_Å3_per_atom": 13.52, "magnetic_order": "none", "dimensions_of_bonding": 3, "is_polar": true, "nearest_neighbours_Å": {"Cu–Cu": 2.43, "Cu–Zn": 2.44, "Y–Cu": 3.0}, "neighbours": {"Y1": "18 Cu at 3.00 to 3.33 Å and 1 Zn at 3.10 Å", "Y2": "19 Cu at 3.00 to 3.26 Å", "Cu1": "1 Zn at 2.44 Å, 12 Cu (3 at 2.58, 3 at 2.63 and 6 at 2.78 Å) and 1 Y at 3.01 Å", "Cu2": "9 Cu at 2.43 to 2.58 Å, 1 Zn at 2.59 Å and 2 Y at 3.26 and 3.33 Å [icosahedron]", "Cu3": "9 Cu at 2.44 to 2.63 Å and 3 Y (1 at 3.00, 1 at 3.16 and 1 at 3.25 Å) [distorted icosahedron]", "Cu4": "8 Cu at 2.45 to 2.58 Å, 1 Zn at 2.65 Å and 3 Y (1 at 3.04, 1 at 3.18 and 1 at 3.22 Å) [distorted icosahedron]", "Cu5": "9 Cu at 2.43 to 2.78 Å, 1 Zn at 2.79 Å and 2 Y at 3.00 Å [distorted icosahedron]", "Zn": "13 Cu at 2.44 to 2.79 Å and 1 Y at 3.10 Å"}, "shortest_distances_of_other_pairs_Å": {"Y–Y": 3.86}, "lowest_mixture_of_other_formulas": [{"formula": "YCu5", "space_group": "P6/mmm", "share_of_atoms": 0.421, "formation_energy_eV_per_atom": -0.194, "structure_is_from": "the Materials Project"}, {"formula": "Cu", "share_of_atoms": 0.368}, {"formula": "Y2Cu7Zn3", "space_group": "P2/m", "share_of_atoms": 0.21, "formation_energy_eV_per_atom": -0.27, "structure_is_by_analogy": true}], "energy_above_that_mixture_meV_per_atom": 10}, "notes_on_the_results": {"notes": ["The relaxed crystal is itself among the listed phases, one from Alexandria.", "No lower state came from starting with parallel spins."]}, "run_times": {"relaxation_and_ground_state": ["The learned potential PET-MAD, first guess at the structure, which DFT may not use (19 atoms): 13 s on 4 vCPUs (AMD EPYC).", "r²SCAN single point, 2 runs (19 atoms): 56 s (175 k-points, light settings) and 57 s (50 k-points, spin-polarised) on 4 vCPUs (Intel Xeon).", "r²SCAN single point, 3 runs (19 atoms): from 23 s (400 k-points) to 48 s (175 k-points, spin-polarised, light settings) on 16 vCPUs (Intel Xeon), summing to 1.7 min.", "r²SCAN relaxation (19 atoms, 175 k-points, 5 steps): 22 s on 16 vCPUs (Intel Xeon).", "r²SCAN single point with band energies (19 atoms, 196 k-points, bands at 110 k-points): 43 s on 16 vCPUs (Intel Xeon).", "Together these used 52 vCPU-minutes."]}}